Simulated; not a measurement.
{"subject": "Segregation of Ru to the coincidence interface of Rh(111) with bcc Ta(110)", "series": ["Guests at the coincidence interface of Rh(111) with bcc Ta(110), in which the guest changes", "Ru at the interfaces of Rh (fcc), in which the other material or the faces that meet changes"], "method": "Plane-wave PAW r²SCAN, at a cutoff of 450 eV, with no spin–orbit coupling, zero-point energy or entropy. The periodic cell has 124 sites and one guest for every 0.75 nm² of the interface, 8.1 Å from its images. Its size is fixed, and its second interface, whose atoms are held, is 15.5 Å away across the Rh. The learned potential PET-MAD proposed forms at the interface from 27 starts. r²SCAN relaxed 7 of those forms, mostly the likeliest to be lowest. The perfect crystal, in a cell of 108 sites, was searched likewise. The starts had the guest both on sites and in holes, and an atom that it replaces goes to the perfect crystal. A guest beside a vacancy wasn't tried, and a large one may lie lower there. Nor was it tried on the sites of the Ta or inside that, where it may lie lower. Relaxations ran to 0.015 eV/Å, looser than the program's default, on 5 k-points with a Gaussian smearing of 0.25 eV. Each energy is a single point on 32 k-points, at a smearing of 0.15 eV, with a search for lower electronic states, extrapolated to no smearing. In those the program solves a few k-points and interpolates to the rest, which isn't its default, and the search's trials take a coarser mesh. The other cells' meshes are about as dense. The other methods are such single points on r²SCAN's lowest structures, scaled to their own volume of Rh: PBEsol (360 eV, lengths × 0.9943) and RPBE (360 eV, lengths × 1.0142). Neighbours are an element's atoms up to 1.25 times as far as its nearest. A segregation energy is a form's energy less that of the guest's lowest form in the perfect crystal, so a negative one means that the interface binds it. Whether the guest would dissolve or precipitate isn't tested.", "known_errors": "In our tests on 6 cases at interfaces, twice the area moved the lowest segregation energy by 0.04 eV on average (8% of the mean size, and at most 0.11 eV), and the change in the work of separation by 0.07 eV on average (8% of the mean size, and at most 0.18 eV). Harder searches on other potentials found a form over 0.05 eV lower, in the bulk or at the interface, in none of 20 random cases, and on the faces in 4 of 20. None of those tests had a compound wire or SiO2. ", "lab_check": "Too few measurements could be compared to pass or fail our segregation energies at interfaces. Against the only one, a loosely measured enthalpy at Al's interface with Al₂O₃, r²SCAN bound the guest too weakly, by 57% of the measured size.", "clean_interface": {"method": "r²SCAN", "surface_cells_of_wire_and_partner": [6, 5], "angle_between_their_shortest_lattice_vectors_deg": 19.5, "wire_strain_percent": 0, "partner_principal_strains_percent": [-0.4, -2.4], "wire_thickness_A": 15.5, "partner_thickness_A": 9.3, "wire_atoms_in_a_full_layer": 12, "wire_atoms_added_at_the_interface": 0, "wires_outer_layers": [{"atoms": 12, "spacing_from_the_partners_first_layer_A": 2.26}], "pairs_across_the_interface": {"Rh-Ta": {"shortest_A": 2.46, "within_3.74_A": {"pairs_per_nm2": 56.0, "mean_A": 2.99}}}, "work_of_separation_J_m2": 5.4, "work_of_parting_one_layer_within_the_wire_J_m2": 3.47, "found_by": "learned potentials' searches over translations and the number of the wire's atoms, with the lowest forms relaxed in r²SCAN. The orientation and termination were chosen, and the interface was kept sharp."}, "in_the_perfect_crystal": [{"form": "in place of Rh", "r²SCAN": {"site_without_the_guest": {"neighbours": "12 Rh at a mean 2.69 Å", "Voronoi_volume_A3": 13.7}, "guest_to_neighbours_A": {"Rh": [2.67, 2.67, 2.67, 2.67, 2.67, 2.67, 2.67, 2.67, 2.67, 2.67, 2.67, 2.67]}, "guest_Voronoi_volume_A3": 13.5, "largest_move_of_the_host_A": 0.01, "guest_Bader_charge_e": 0.25}}], "at_the_interface": [{"form": "in place of Rh, 3.4 Å from the plane (the tightest site)", "such_places_per_nm2": 2.67, "r²SCAN": {"site_without_the_guest": {"neighbours": "12 Rh at a mean 2.69 Å", "Voronoi_volume_A3": 13.8}, "guest_to_neighbours_A": {"Rh": [2.64, 2.65, 2.65, 2.66, 2.66, 2.67, 2.67, 2.68, 2.69, 2.7, 2.71, 2.78]}, "guest_Voronoi_volume_A3": 13.6, "largest_move_of_the_host_A": 0.02, "guest_Bader_charge_e": 0.23, "segregation_energy_eV": 0.06}}, {"form": "in place of Rh, 3.4 Å from the plane", "such_places_per_nm2": 2.67, "r²SCAN": {"site_without_the_guest": {"neighbours": "12 Rh at a mean 2.69 Å", "Voronoi_volume_A3": 13.8}, "guest_to_neighbours_A": {"Rh": [2.63, 2.63, 2.64, 2.65, 2.66, 2.66, 2.66, 2.68, 2.68, 2.71, 2.76, 2.79]}, "guest_Voronoi_volume_A3": 13.6, "largest_move_of_the_host_A": 0.04, "guest_Bader_charge_e": 0.23, "segregation_energy_eV": 0.07}}, {"form": "in place of Rh, 3.4 Å from the plane", "such_places_per_nm2": 2.67, "r²SCAN": {"site_without_the_guest": {"neighbours": "12 Rh at a mean 2.70 Å", "Voronoi_volume_A3": 14.0}, "guest_to_neighbours_A": {"Rh": [2.63, 2.65, 2.66, 2.67, 2.68, 2.68, 2.69, 2.69, 2.71, 2.71, 2.71, 2.79]}, "guest_Voronoi_volume_A3": 13.7, "largest_move_of_the_host_A": 0.03, "guest_Bader_charge_e": 0.22, "segregation_energy_eV": 0.07}}, {"form": "in place of Rh, 3.4 Å from the plane", "such_places_per_nm2": 2.67, "r²SCAN": {"site_without_the_guest": {"neighbours": "12 Rh at a mean 2.69 Å", "Voronoi_volume_A3": 13.8}, "guest_to_neighbours_A": {"Rh": [2.64, 2.64, 2.64, 2.65, 2.67, 2.67, 2.68, 2.69, 2.7, 2.7, 2.71, 2.74]}, "guest_Voronoi_volume_A3": 13.6, "largest_move_of_the_host_A": 0.03, "guest_Bader_charge_e": 0.23, "segregation_energy_eV": 0.08}}, {"form": "in place of Rh, 3.4 Å from the plane", "such_places_per_nm2": 2.67, "r²SCAN": {"site_without_the_guest": {"neighbours": "12 Rh at a mean 2.70 Å", "Voronoi_volume_A3": 13.9}, "guest_to_neighbours_A": {"Rh": [2.63, 2.65, 2.65, 2.65, 2.66, 2.67, 2.68, 2.68, 2.69, 2.74, 2.76, 2.77]}, "guest_Voronoi_volume_A3": 13.7, "largest_move_of_the_host_A": 0.03, "guest_Bader_charge_e": 0.23, "segregation_energy_eV": 0.08}}, {"form": "in place of Rh, 3.4 Å from the plane", "such_places_per_nm2": 2.67, "r²SCAN": {"site_without_the_guest": {"neighbours": "12 Rh at a mean 2.70 Å", "Voronoi_volume_A3": 13.9}, "guest_to_neighbours_A": {"Rh": [2.65, 2.65, 2.65, 2.65, 2.66, 2.67, 2.67, 2.69, 2.71, 2.73, 2.73, 2.74]}, "guest_Voronoi_volume_A3": 13.7, "largest_move_of_the_host_A": 0.02, "guest_Bader_charge_e": 0.23, "segregation_energy_eV": 0.1}}, {"form": "in place of Rh, 1.1 Å from the plane (the roomiest site)", "such_places_per_nm2": 2.67, "r²SCAN": {"site_without_the_guest": {"neighbours": "1 Ta at a mean 2.47 Å and 9 Rh at a mean 2.72 Å", "Voronoi_volume_A3": 14.6}, "guest_to_neighbours_A": {"Ta": [2.48], "Rh": [2.62, 2.64, 2.68, 2.7, 2.71, 2.71, 2.73, 2.75, 2.75]}, "guest_Voronoi_volume_A3": 14.4, "largest_move_of_the_host_A": 0.02, "guest_Bader_charge_e": -0.15, "segregation_energy_eV": 0.23}}], "lowest_form": {"segregation_energy_eV": {"r²SCAN": 0.06, "PBEsol": 0.05, "RPBE": 0.06}, "agreement": "In r²SCAN and RPBE the guest prefers the bulk. In PBEsol the value is within 0.05 eV of zero. They span 0.01 eV, or 17% of the largest."}, "cohesion": {"method": "The cell is parted between its two materials by 13 Å of vacuum, with a dipole correction, and relaxed. The change in the work of separation is the guest's energy on the faces less that in its lowest form at the interface (Rice and Wang's measure), so a positive one strengthens it and a negative one embrittles it. This is ideal brittle parting, with no plasticity, and it matters only as far as the guest gathers there. r²SCAN relaxed 3 of the potential's forms on the faces. The two materials stay joined at the cell's second interface.", "lab_check": "This sort missed its lab check, of the sign of a guest's effect on adhesion. With the guest in the lowest form that counted on either face, r²SCAN (in some cases r²SCAN+rVV10) had the right sign in 12 of 13 cases where it lowers a measured adhesion, and in 6 of 11 where it raises one (3 of 11 before we found values on oxides' faces unsound, and stopped counting them). With the guest kept on the wire's face those were 9 of 13 and 9 of 11. Most of the measurements are loose, and a bare face can be far more reactive than a real one.", "doubts": ["Some of these results are doubtful; see the notes after them."], "with_the_guest_on_the_face_of_the_wire": {"form": "in place of Rh, 2.1 Å beneath the outermost plane of the face of Rh", "r²SCAN": {"site_without_the_guest": {"neighbours": "12 Rh at a mean 2.68 Å", "Voronoi_volume_A3": 13.5}, "guest_to_neighbours_A": {"Rh": [2.62, 2.62, 2.62, 2.67, 2.67, 2.67, 2.67, 2.67, 2.67, 2.68, 2.68, 2.68]}, "guest_Voronoi_volume_A3": 13.3, "largest_move_of_the_host_A": 0.03, "guest_Bader_charge_e": 0.3, "change_in_work_function_eV": -0.02, "segregation_energy_eV": -0.11}, "change_in_work_of_separation_eV_per_guest": {"r²SCAN": -0.17, "PBEsol": -0.15, "RPBE": -0.16}}, "with_the_guest_on_the_face_of_the_other_material": {"form": "added, 1.7 Å beyond the outermost plane of the face of Ta", "r²SCAN": {"guest_to_neighbours_A": {"Ta": [2.42, 2.42, 2.78, 2.78]}, "largest_move_of_the_host_A": 0.11, "guest_Bader_charge_e": -1.0, "change_in_work_function_eV": -0.4}}, "notes_on_the_results": {"doubts": ["In r²SCAN, on the faces, the cell without the guest is magnetic, which may be an artefact.", "The clean Rh parts more easily within itself, so this isn't where the joint would break, and its own atoms may also gain by staying on the other face."]}}, "structure": {"about": "The lowest form at the interface, relaxed in r²SCAN, in Å, from the guest outwards. The interface is normal to z.", "cell": [[-4.031, 6.982, 0.0], [-6.718, -6.982, 0.0], [-1.686, 0.512, 24.852]], "atoms": "Ru 0.00 0.00 0.00; Rh -2.64 -0.03 -0.01; Rh 1.33 2.29 0.04; Rh -1.33 0.77 -2.17; Rh 1.35 0.76 -2.16; Rh 0.01 -1.55 -2.16; Rh -1.29 -0.85 2.17; Rh 1.35 -2.30 0.01; Rh -1.35 2.32 0.01; Rh 1.36 -0.71 2.20; Rh -1.31 -2.36 -0.01; Rh 2.71 -0.03 -0.01; Rh -0.09 1.57 2.30; Rh 0.01 3.09 -2.18; Rh -2.67 -1.57 -2.18; Rh 2.65 1.49 2.27; Rh 2.71 -1.57 -2.18; Rh -2.72 1.50 2.27; Rh 0.09 -3.14 2.29; Rh 0.03 4.61 -0.01; Rh -4.01 -2.31 0.01; Rh -1.33 -0.79 -4.37; Rh -4.02 0.77 -2.18; Rh 0.01 1.54 -4.37; Rh 2.69 3.09 -2.17; Rh 4.01 2.33 0.01; Rh -4.01 -0.70 2.22; Rh 1.35 -0.79 -4.36; Rh 1.35 -3.89 -2.17; Rh 4.04 0.77 -2.18; Rh -1.34 -3.90 -2.17; Rh -2.68 -3.07 2.28; Rh 0.00 -4.67 0.04; Rh 1.43 3.84 2.29; Rh 4.08 -0.85 2.18; Rh -1.34 3.91 2.28; Ta 0.92 1.19 4.54; Ta -1.60 -0.11 4.51; Ta 1.38 -1.62 4.52; Rh -2.68 1.54 -4.37; Rh 2.70 1.54 -4.37; Rh 0.01 -3.12 -4.37; Ta -1.08 -2.93 4.51; Ta -2.09 2.63 4.50; Ta 3.78 -0.11 4.51; Rh 1.35 3.86 -4.36; Rh -4.02 -0.79 -4.37; Rh -2.68 -3.12 -4.36; Rh 1.36 5.42 -2.17; Rh 4.04 -0.79 -4.37; Rh 2.69 -3.12 -4.36; Rh -1.43 -5.41 2.31; Ta 0.27 4.05 4.51; Ta 3.28 2.63 4.51; Ta -3.99 -1.62 4.52; Ta -4.46 1.19 4.54; Rh 0.00 -0.01 -6.56; Ta -0.10 -0.87 6.87; Rh -2.68 -0.01 -6.56; Rh -1.33 2.32 -6.56; Rh 2.69 -0.01 -6.56; Rh -1.34 -2.34 -6.56; Rh 1.35 2.33 -6.56; Rh 1.35 -2.34 -6.56; Rh -1.34 -6.97 0.01; Rh -1.33 -5.44 -4.37; Ta -0.61 1.92 6.90; Ta 2.34 0.52 6.89; Ta -3.04 0.52 6.89; Ta -2.52 -2.28 6.88; Ta 0.43 -3.66 6.88; Ta 1.78 3.32 6.88; Rh 0.01 4.64 -6.56; Rh 0.01 -4.66 -6.56; Rh 4.05 2.32 -6.56; Ta -1.17 4.71 6.88; Rh 2.70 4.64 -6.56; Rh 5.38 -0.01 -6.56; Ta -1.96 -5.06 6.90; Rh 1.33 0.79 -8.73; Rh -1.34 0.74 -8.75; Rh 0.02 -1.58 -8.74; Rh 2.67 -1.55 -8.73; Rh -2.70 -1.55 -8.73; Ta 1.25 6.11 6.87; Rh 0.02 3.10 -8.77; Ta 0.86 1.22 9.24; Ta -1.56 -0.18 9.24; Ta 1.38 -1.57 9.23; Rh 2.72 3.07 -8.75; Rh 4.03 0.74 -8.75; Rh 1.38 -3.91 -8.75; Rh -1.32 -3.88 -8.77; Ta -1.05 -2.97 9.22; Ta -2.09 2.61 9.24; Ta 3.81 -0.18 9.24; Ta 0.29 4.01 9.22; Ta 3.28 2.61 9.24; Ta -4.00 -1.58 9.23; Ta -4.52 1.22 9.24; Rh 1.36 5.40 -8.74; Rh -0.01 -6.19 -8.73; Rh 1.31 -0.72 -10.92; Rh -1.35 -0.87 -10.96; Rh -0.07 1.57 -11.02; Rh -2.67 1.50 -11.02; Rh 2.70 1.50 -11.02; Rh 0.11 -3.14 -11.05; Ta -0.06 -0.94 11.61; Rh -4.07 -0.72 -10.92; Rh 4.03 -0.87 -10.96; Rh -2.63 -3.07 -11.01; Rh 2.74 -3.07 -11.01; Ta -0.59 1.88 11.61; Rh 1.45 3.84 -11.05; Ta 2.33 0.57 11.60; Ta -3.04 0.57 11.60; Ta -2.58 -2.24 11.58; Ta 0.43 -3.68 11.61; Ta 1.77 3.30 11.61; Rh -1.41 -5.41 -11.02; Ta -1.24 4.74 11.58; Ta -1.93 -5.10 11.61; Ta -5.44 -0.94 11.61"}, "run_times": ["relaxations with the learned potential PET-MAD, which propose the guest's sites, 3 runs (108 to 124 atoms): 102 to 190 s each on 16 vCPUs (AMD EPYC, Intel Xeon).", "r²SCAN relaxation, 13 runs (108 to 124 atoms): 100 to 595 s each on 8 vCPUs (AMD EPYC, AMD EPYC 9755).", "r²SCAN single point, with a search for lower electronic states, in the DFT code, 3 runs (108 to 124 atoms): 33 to 113 s each on one H200.", "PBEsol stresses of the perfect crystal, for its lattice, in the DFT code (1 atoms): 6 s on 16 vCPUs (AMD EPYC).", "PBEsol single point, with a search for lower electronic states, in the DFT code, 2 runs (108 atoms): 144 to 375 s each on 8 vCPUs (AMD EPYC).", "RPBE stresses of the perfect crystal, for its lattice, in the DFT code (1 atoms): 5 s on 16 vCPUs (AMD EPYC).", "RPBE single point, with a search for lower electronic states, in the DFT code, 2 runs (108 atoms): 247 to 387 s each on 8 vCPUs (AMD EPYC).", "r²SCAN single point, with a search for lower electronic states, in the DFT code, 8 runs (124 atoms): 787 to 3,128 s each on 16 vCPUs (AMD EPYC, Intel Xeon).", "PBEsol single point, with a search for lower electronic states, in the DFT code, 2 runs (124 atoms): 470 to 511 s each on 16 vCPUs (AMD EPYC, Intel Xeon).", "RPBE single point, with a search for lower electronic states, in the DFT code, 2 runs (124 atoms): 485 to 714 s each on 16 vCPUs (Intel Xeon).", "r²SCAN relaxation, in which at least one calculation stopped for want of memory, 5 runs: 681 to 2,043 s each on 8 vCPUs (AMD EPYC, Intel Xeon).", "r²SCAN relaxation (124 atoms): 17 s on one H200.", "r²SCAN relaxation, 3 runs (124 to 125 atoms): 352 to 1,091 s each on 16 vCPUs (AMD EPYC, Intel Xeon).", "r²SCAN relaxation (124 atoms): 20 s on one H100.", "r²SCAN single point, with a search for lower electronic states, in the DFT code, 2 runs (124 to 125 atoms): 107 to 157 s each on one H100.", "PBEsol single point, with a search for lower electronic states, in the DFT code, 3 runs (124 to 125 atoms): 38 to 44 s each on one H100.", "RPBE single point, with a search for lower electronic states, in the DFT code, 3 runs (124 to 125 atoms): 42 to 48 s each on one H100."]}